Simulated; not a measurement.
{"formula": "Ba2ZnSb2", "space_group": "Ibam", "property": "Bader charges", "method": {"name": "r²SCAN+rVV10, with Bader's analysis of the density", "program": "our DFT code", "known_error": "In our tests on over 100 crystals, our DFT code's and VASP's mean charges of an element differed by 0.01 e in the median, and by about 0.3 e at most, in perchlorates, where our DFT code's match a calculation with all the electrons."}, "notes": ["A Bader charge is not an oxidation state: in a salt it's usually smaller, and in an alloy it also counts how the atoms share the space.", "Our own script averages the atoms' charges, and gives any maximum of the density on a bond between two like atoms of a non-metal or metalloid to those atoms.", "The values leave out spin–orbit coupling.", "The remaining notes are on the crystal's structure and ground state.", "Without spin–orbit coupling, a narrow gap in r²SCAN+rVV10 of a compound of Sb, Te, Hg or Tl can be too wide as well as too narrow.", "With spin–orbit coupling a gap in r²SCAN+rVV10 is usually too narrow, so it needn't be nearer the real one than the gap without."], "structure": {"cell": {"a": 7.197, "b": 14.161, "c": 6.967}, "sites": [["Ba", "8j", 0.2038, 0.3632, 0], ["Zn", "4a", 0, 0, 0.25], ["Sb", "8j", 0.2054, 0.1104, 0]], "relaxed_in": "r²SCAN+rVV10", "starting_structure": "a measured one from the Crystallography Open Database"}, "values": {"mean_charges_e": {"Ba": 1.3, "Zn": 0.17, "Sb": -1.39}, "mean_basin_volumes_Å3": {"Ba": 30.6, "Zn": 16.9, "Sb": 49.6}}, "ground_state": {"method": "r²SCAN+rVV10", "program": "our DFT code", "energy_above_hull_meV_per_atom": 0, "magnetic_order": "none"}, "run_times": {"this_property": ["Our DFT code, r²SCAN+rVV10 single point with Bader charges (10 atoms, 128 k-points): 27 s on 4 vCPUs (AMD EPYC)."]}}